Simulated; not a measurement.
{"formula": "CrFe4Ga", "space_group": "Imma", "property": "magnetic ground state among collinear orders", "method": {"name": "r²SCAN", "program": "dft", "known_error": "On metals of V to Ni other than oxides and halides in our tests, it told rightly whether a magnet has a net moment or is an antiferromagnet in 82 of 96, made strong magnets' net moments 14% too large on average, and gave moments to 13 of 22 that have no magnetic order. Its competing phases and elements may have used any of our builds. Put on one zero, their energies agreed within 0.13 meV per atom in nine of ten, but about one magnetic run in fifty ended in another state."}, "notes": ["The moments are spins alone, and a site's is that within a sphere whose radius is about 0.4 of its atom's shortest bond.", "A label such as Fe1 counts that element's sites, in the structure's order.", "Moments that are too large can reverse the polarisation's sign, as they do in iron.", "r²SCAN puts the magnetic metals Cr, Fe and Co too low in energy beside many of their compounds, so one that has been made can seem unstable, most of all where that element is among its competing phases.", "In our tests r²SCAN made most magnetic metals' net moments too large, a few by over half. A weak moment can be several times too large, and even a large one may not be real."], "caution": "Some of these results are doubtful; see the notes after them.", "values": {"magnetic_order": "ferrimagnetic", "kind_of_order_is_decided_in_this_method": true, "net_moment_μB_per_formula_unit": 7.5, "magnetisation_T": 1.18, "site_moments_μB": {"Cr": -2.49, "Fe1": 2.64, "Fe2": 2.65, "Ga": -0.07}, "spin_polarisation_at_fermi_level_percent": -40, "list_of_orders": [{"order": "the ground state's order (spins opposed in none of the Fe1–Fe1 pairs at 2.44 Å, none of the Fe1–Fe2 pairs at 2.46 Å and all of the Cr–Fe2 pairs at 2.51 Å)", "energy_meV_per_magnetic_atom": 0}, {"order": "spins opposed in none of the Fe1–Fe1 pairs at 2.44 Å, none of the Fe1–Fe2 pairs at 2.46 Å and half of the Cr–Fe2 pairs at 2.51 Å (1.7 μB on Cr)", "energy_meV_per_magnetic_atom": 56}, {"order": "spins opposed in none of the Fe1–Fe1 pairs at 2.44 Å, 1/4 of the Fe1–Fe2 pairs at 2.46 Å and 3/4 of the Cr–Fe2 pairs at 2.51 Å", "energy_meV_per_magnetic_atom": 89}, {"order": "spins opposed in all of the Fe1–Fe1 pairs at 2.44 Å, none of the Fe1–Fe2 pairs at 2.46 Å and all of the Cr–Fe2 pairs at 2.51 Å", "energy_meV_per_magnetic_atom": 127}]}, "structure": {"cell": {"a": 4.178, "b": 8.493, "c": 8.322}, "sites": [["Cr", "4e", 0, 0.25, 0.1286], ["Fe", "8h", 0, 0.0793, 0.8776], ["Fe", "8h", 0, 0.0739, 0.3714], ["Ga", "4e", 0, 0.25, 0.6174]], "relaxed_in": "r²SCAN", "starting_structure": "a calculated one from the Alexandria database"}, "ground_state": {"method": "r²SCAN", "program": "dft", "energy_above_hull_meV_per_atom": 131}, "notes_on_the_results": {"notes": ["By their coarse meshes of k-points, the list's energies can be several meV off.", "The polarisation is averaged over about 0.1 eV, and is negative since it favours the minority spin.", "Spins are parallel out to 2.48 Å, and opposed in all of the Cr–Fe2 pairs at 2.51 Å and in all of the Cr–Fe1 pairs at 2.54 Å.", "This is the lowest state found from 74 collinear starts. The list's distances and energies, per Cr or Fe atom, are from rougher runs with fewer k-points, on the structure relaxed from parallel spins. Some spins of a parallel start turned over by themselves, so there is no relaxed parallel state to compare with. The list leaves out further states, from +99 up."]}}